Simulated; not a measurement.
{"formula": "CaCu2Ga", "space_group": "R-3m", "property": "relaxed structure and formation energy", "method": {"name": "r²SCAN", "program": "dft", "known_error": "On alloys and other crystals with few anions or none in our tests, it missed measured formation enthalpies by 0.05 eV per atom and volumes by 1.5% on average. Its competing phases and elements may have used any of our builds. Put on one zero, their energies agreed within 0.13 meV per atom in nine of ten, but about one magnetic run in fifty ended in another state."}, "notes": ["A learned potential took the relaxation's first steps, and DFT finished it. No distortion of lower symmetry was looked for, except any that an order of spins or orbitals brings, so the crystal may be unstable against one.", "The hull is built from a list of measured and predicted phases of these elements, in the same method. Most of those were relaxed by a learned potential and then loosely by DFT, which in a few left the potential's cell as it was.", "In our tests the cohesive energies of 22 transition metals missed by 0.4 eV per atom on average, and a compound carries its elements' errors in proportion.", "The states at the Fermi level are averaged over about 0.1 eV.", "The formation energy is relative to fcc Ca, fcc Cu and α-Ga.", "Our list of phases has no other structure of this formula, so none was compared."], "values": {"formation_energy_eV_per_atom": -0.293, "energy_above_hull_meV_per_atom": 13, "cohesive_energy_eV_per_atom": 3.47, "band_gap_eV": 0.0, "states_at_fermi_level_per_eV_per_atom": 0.38, "unenhanced_sommerfeld_coefficient_mJ_per_K2_per_mol_of_atoms": 0.89, "density_g_per_cm3": 5.2, "volume_Å3_per_atom": 18.91, "magnetic_order": "none", "dimensions_of_bonding": 3, "is_polar": false, "nearest_neighbours_Å": {"Cu–Ga": 2.45, "Ca–Cu": 2.86}, "neighbours": {"Ca": "8 Cu (2 at 2.86 and 6 at 3.21 Å, the nearest two 180° apart) and 6 Ga at 3.47 Å", "Cu": "3 Ga at 2.45 Å, 3 Cu at 2.53 Å and 4 Ca (1 at 2.86 and 3 at 3.21 Å)", "Ga": "6 Cu at 2.45 Å and 6 Ca at 3.47 Å [distorted icosahedron]"}, "lowest_mixture_of_other_formulas": [{"formula": "CaCu5", "space_group": "P6/mmm", "share_of_atoms": 0.5, "formation_energy_eV_per_atom": -0.115, "structure_is_from": "the Materials Project"}, {"formula": "Ca2CuGa3", "space_group": "Cm", "share_of_atoms": 0.5, "formation_energy_eV_per_atom": -0.496, "structure_is_from": "Alexandria"}], "energy_above_that_mixture_meV_per_atom": 13}, "structure": {"cell": {"a": 4.195, "c": 14.89}, "sites": [["Ca", "3a", 0, 0, 0], ["Cu", "6c", 0, 0, 0.1917], ["Ga", "3b", 0, 0, 0.5]], "relaxed_in": "r²SCAN", "before_relaxation": {"source": "a calculated one from the Alexandria database", "space_group": "R-3m", "cell": {"a": 4.242, "c": 14.933}, "sites": [["Ca", "3a", 0, 0, 0], ["Cu", "6c", 0, 0, 0.1942], ["Ga", "3b", 0, 0, 0.5]]}}, "notes_on_the_results": {"notes": ["The relaxed crystal is itself among the listed phases, one built by analogy with a form of SrCu₂Ga.", "No lower state came from starting with parallel spins."]}, "run_times": {"relaxation_and_ground_state": ["The learned potential PET-MAD, first guess at the structure, which DFT may not use (4 atoms): 10 s on 4 vCPUs (AMD EPYC).", "r²SCAN single point, 4 runs (4 atoms): from 5 s (500 k-points, light settings) to 8 s (500 k-points, spin-polarised, light settings) on 4 vCPUs (AMD EPYC), summing to 26 s.", "r²SCAN relaxation (4 atoms, 675 k-points, 5 steps): 11 s on 4 vCPUs (AMD EPYC).", "r²SCAN relaxation (4 atoms, 3,125 k-points, 5 steps): 14 s on 16 vCPUs (AMD EPYC).", "r²SCAN single point with band energies (4 atoms, 675 k-points, bands at 317 k-points): 15 s on 4 vCPUs (AMD EPYC).", "Together these used 7.9 vCPU-minutes."]}}